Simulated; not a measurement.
{"formula": "LaMnTeO6", "space_group": "C2/c", "property": "magnetic ordering temperature, exchange couplings and magnons", "method": {"name": "r²SCAN+U (U = 1.7 eV on Mn) fit to collinear orders' energies, with a classical Monte Carlo", "program": "The DFT code and UppASD 6.0.2", "known_error": "On oxides and fluorides with a U it was mostly too low, and came within a quarter of the measured ordering temperature for 7 of 9 in our first test but only 1 of 11 in a second, where it gave 0.1 to 2 times the measured one, and it was far too high for a ferromagnetic iodide."}, "notes": ["These values belong to the calculated collinear order, which may well not be the real one, and another order would have others.", "The couplings are from the energies of collinear orders, with the relaxed crystal held. 15 runs were made, in cells of up to 36 atoms. The k-meshes have 20 to 42 points.", "The Curie–Weiss temperature is much rougher than an ordering temperature, and can have the wrong sign where couplings compete.", "A coupling's neighbours are the number of such pairs that an atom of its first site has, on average.", "With the same couplings, quantum spins S would have mean-field and Curie–Weiss temperatures (S + 1)/S times as large as these classical ones.", "With a U the couplings and magnons may still be too strong. Classical spins order too low, which can hide that in the temperature.", "The values leave out spin–orbit coupling.", "The remaining notes are on the crystal's structure and ground state.", "In our tests on oxides, the gap in r²SCAN with a U missed measured ones by 0.5 eV on average, and was about as often too wide as too narrow.", "r²SCAN+U can choose the wrong magnetic order, or give one to a crystal that really has none.", "With a U, an order of the d orbitals can distort a crystal far more than it really does."], "caution": "The crystal's structure or ground state is in some doubt; see the notes after the results.", "values": {"curie_temperature_K": 4.0, "mean_field_temperature_K": 6.4, "curie_weiss_temperature_K": 6.4, "model_keeps_the_order": true, "magnon_bandwidth_meV": 1.5, "spin_wave_stiffness_meV_Å2": 3.1, "exchange_stiffness_pJ_per_m": 0.04, "mean_spins_with_what_they_induce_μB": {"Mn": 4.0}, "chief_couplings": [{"pair": "Mn–Mn", "distance_Å": 5.16, "neighbours": 4, "J_meV": 0.05}, {"pair": "Mn–Mn", "distance_Å": 5.34, "neighbours": 2, "J_meV": 0.59}, {"pair": "Mn–Mn", "distance_Å": 5.95, "neighbours": 2, "J_meV": 0.01}, {"pair": "Mn–Mn", "distance_Å": 6.02, "neighbours": 2, "J_meV": 0.07}, {"pair": "Mn–Mn", "distance_Å": 6.07, "neighbours": 2, "J_meV": 0.01}, {"pair": "Mn–Mn", "distance_Å": 7.79, "neighbours": 2, "J_meV": 0.04}]}, "structure": {"cell": {"a": 5.342, "b": 8.825, "c": 10.396, "beta": 91.5}, "sites": [["La", "4a", 0, 0, 0], ["Mn", "4e", 0, 0.3284, 0.25], ["Te", "4e", 0, 0.6646, 0.25], ["O", "8f", 0.1253, 0.4956, 0.3534], ["O", "8f", 0.1617, 0.1962, 0.8628], ["O", "8f", 0.1936, 0.1766, 0.3478]], "relaxed_in": "r²SCAN+U (U = 1.7 eV on Mn)", "starting_structure": "a calculated one from the Open Quantum Materials Database"}, "ground_state": {"method": "r²SCAN+U", "program": "dft", "energy_above_hull_meV_per_atom": 0, "magnetic_order": "ferromagnetic", "kind_of_order_is_decided_in_this_method": false}, "notes_on_the_results": {"notes": ["They are fitted to E = −Σ J e·e over pairs of unit vectors, so a positive J favours parallel spins. There are 6 couplings, out to 7.8 Å, which take in those of longer bonds. The fit misses the energies by 0.00 meV per spin, where those energies span 1.5 meV per spin.", "All of one atom's couplings add up to: Mn +1.65 meV.", "In the model this order is stable against every small turn, so no spiral, canting or other order lies lower.", "The magnons are from linear spin-wave theory without anisotropy. Their stiffness is the geometric mean of three principal values that run from 1.7 to 8.9 meV Å².", "The remaining notes are on the crystal's structure and ground state.", "The crystal's relaxation began in space group P-31c with 18 atoms in the primitive cell, and didn't keep that symmetry.", "The magnetic order is undecided, since the lowest states are too close to rank with confidence.", "The gap depends on the order: in r²SCAN+U and on the same k-points, another state, with opposed spins and no net moment, has a gap that is 0.16 eV wider."]}, "run_times": {"this_property": ["r²SCAN+U single point, 2 runs (18 atoms, 42 k-points, spin-polarised): 21 to 36 s each on 4 vCPUs (AMD EPYC).", "r²SCAN+U single point, 13 runs (36 atoms, spin-polarised): from 11 s (20 k-points) to 20 s (24 k-points) on 16 vCPUs (AMD EPYC), summing to 3.4 min.", "UppASD, classical Heisenberg Monte Carlo temperature scan with the model's ground state and spin waves (2 spins and 14 couplings per cell, supercells of some thousands of spins): 28 s on 16 vCPUs (AMD EPYC).", "Together these used 65 vCPU-minutes."]}}